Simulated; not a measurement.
{"formula": "La4C2S", "space_group": "R-3m", "property": "Bader charges", "method": {"name": "r²SCAN+rVV10, with Bader's analysis of the density", "program": "our DFT code", "known_error": "In our tests on over 100 crystals, our DFT code's and VASP's mean charges of an element differed by 0.01 e in the median, and by about 0.3 e at most, in perchlorates, where our DFT code's match a calculation with all the electrons."}, "notes": ["Sites are numbered by element in the order of the structure's list, and are given only where an element's atoms differ by 0.05 e or more.", "A Bader charge is not an oxidation state: in a salt it's usually smaller, and in an alloy it also counts how the atoms share the space.", "Our own script averages the atoms' charges, and gives any maximum of the density on a bond between two like atoms of a non-metal or metalloid to those atoms.", "Electrons between the atoms, as in an electride, count as an atom's unless the density has a maximum there."], "values": {"mean_charges_e": {"La": 1.37, "C": -2.01, "S": -1.43}, "charges_of_unlike_sites_e": {"La1": 1.11, "La2": 1.63}, "mean_basin_volumes_Å3": {"La": 28.2, "C": 20.4, "S": 26.8}}, "structure": {"cell": {"a": 3.885, "c": 41.372}, "sites": [["La", "6c", 0, 0, 0.1164], ["La", "6c", 0, 0, 0.2874], ["C", "6c", 0, 0, 0.4185], ["S", "3a", 0, 0, 0]], "relaxed_in": "r²SCAN+rVV10", "starting_structure": "a calculated one from the Alexandria database"}, "ground_state": {"method": "r²SCAN+rVV10", "program": "our DFT code", "energy_above_hull_meV_per_atom": 34, "magnetic_order": "none"}, "run_times": {"this_property": ["Our DFT code, r²SCAN+rVV10 single point with Bader charges (7 atoms, 675 k-points): 23 s on 4 vCPUs (AMD EPYC)."]}}